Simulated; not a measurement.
{"formula": "InBF4", "space_group": "Pnma", "property": "point defect", "of": {"defect": "B vacancy"}, "method": {"name": "r²SCAN supercell at one k-point, searched from several starting structures in PBEsol, corrected for its size, and set against HSE06's band edges", "program": "VASP 6.6.1, with our DFT code for the band edges and the permittivity, and pydefect 0.10.1 for the correction", "known_error": "This sort of defect wasn't checked systematically, but donors' levels deeper than 0.1 eV were 0.4 eV from measured ones on average, and anion vacancies' 0.6 eV; formation energies were 0.5 eV off for Schottky and Frenkel pairs, nearly all in halides, and a like calculation of neutral oxygen vacancies was 0.8 eV off."}, "notes": ["Charges from +1 to −3 were calculated, in a supercell of 96 atoms whose images lie 11.6 Å apart. There, at one mean-value k-point, away from Γ, VASP relaxed 24 defect structures with PBEsol, and then, with r²SCAN, the best at each charge that the defect held. A relaxation stops, often at its first step in the second functional, once it is predicted to gain under 4 meV more in the first or 8 meV in the second, and that gain is counted. One that runs out of steps may have up to 50 meV left. The size correction (after Kumagai and Oba) uses a static permittivity of 16 to 20 by axis.", "Each charge's spin was chosen at a k-point that splits degenerate levels, and in PBEsol unless another came close there, so a higher one may be the true one. Only the nearest neighbours are listed, so longer bonds may be left out.", "The remaining notes are on the crystal's structure and ground state.", "The gap of a halide in r²SCAN is typically 25 to 35% too narrow, by our tests."], "caution": "Some of these results are doubtful; see the notes after them.", "structure": {"cell": {"a": 9.054, "b": 5.606, "c": 7.282}, "sites": [["In", "4c", 0.184, 0.25, 0.1697], ["B", "4c", 0.0694, 0.25, 0.6844], ["F", "4c", 0.1858, 0.25, 0.557], ["F", "4c", 0.4333, 0.25, 0.9038], ["F", "8d", 0.0821, 0.0458, 0.7967]], "relaxed_in": "r²SCAN", "starting_structure": "a measured one from the Crystallography Open Database"}, "values": {"stable_charges": null, "transition_levels": null, "formation_energy_with_fermi_level_at_valence_band_top_eV": null, "formation_energy_with_fermi_level_in_mid_gap_eV": null}, "ground_state": {"method": "r²SCAN", "program": "our DFT code", "energy_above_hull_meV_per_atom": 0, "magnetic_order": "none"}, "notes_on_the_results": {"notes": ["The band edges are HSE06's, by our DFT code, 5.4 eV apart. Aligned by the mean electrostatic potential, HSE06's valence-band top lies 0.37 eV below r²SCAN's, and its conduction-band bottom 0.32 eV above r²SCAN's, whose gap is 4.66 eV with the supercell's settings. Unless it is said below, a deep level stays put while those edges move, so its depth changes by that edge's shift.", "The defect's levels aren't settled, since at a charge of +1, 0 and −1 the whole cell rearranged.", "The study goes on without counting those runs of the defect, so none of the numbers below is settled. That leaves no calculated state at a charge of +1 and 0, though one there may be stable. It may lie far lower, so any formation energy below may be far too high, and any charge beyond those that were calculated is a guess. As the Fermi level rises through the gap, the defect's charge goes from 0 to −1, then −2, then −3. (0/−1) isn't settled: at a charge of 0, a state that holds its hole may be missing. (−1/−2) lies 2.03 eV above the valence-band top and 3.33 eV below the conduction-band bottom. (−2/−3) lies 2.22 eV above the valence-band top and 3.14 eV below the conduction-band bottom. It isn't known whether the defect can turn positive.", "At a charge of −3, its 4 nearest F (at first 1.40 Å away) move about 0.6 Å outwards. At a charge of −2, with one unpaired electron and 65% of the atoms' spin on one In, its 4 nearest F (at first 1.40 Å away) move about 0.6 Å outwards. At a charge of −1, with two unpaired electrons and 67% of the atoms' spin on two In, one In atom nearby moves 1.0 Å towards the site, and then has 3 F at 2.09 to 2.41 Å, while 2 other In atoms move 0.5 to 1.0 Å towards the site.", "Formation energy, not settled: 1.60 eV with the Fermi level in mid-gap (5.26 eV or less at the valence-band top and −6.44 eV at the conduction-band bottom), under the conditions of growth that favour the defect most, with a chemical potential, counted from the element at 0 K, of −1.72 eV for B, in equilibrium with solid BF₃ from the Materials Project and solid InF₃ from the Materials Project. Under the conditions that favour it least, it costs 1.72 eV more. Where the energy is below zero, the defect would form until it had moved the Fermi level.", "At a charge of −2 the defect can capture an electron from the conduction-band bottom, which frees 3.14 eV. Its luminescence isn't settled, since its levels aren't, so these numbers are only for information. The atoms then move, by 6.8 amu^½ Å in mass-weighted distance, and give 1.56 eV to phonons, so the emission peaks at 1.58 eV. Of that relaxation, 0.45 eV is the correction for the cell's size, mostly for the ions' polarisation beyond it. The motion and its forces are only those within the cell. By the forces that set off that motion, the phonons' mean energy is 49 meV, and so the Huang–Rhys factor is 32. That makes the band 0.65 eV wide at half its height in the cold, and 0.76 eV at 300 K. The two states' parabolas cross 0.40 eV up, which is the classical barrier to capture without light. Any error in HSE06's gap passes into these energies.", "At a charge of +1, 0 and −1 at least one starting structure didn't settle, or rearranged the whole cell, and is left out. At a charge of −1 or above, the vacancy's holes can bond the anions around it in many ways. So further starting structures brought those anions together, or moved one towards the empty site. The most promising new structures, if any, were also relaxed in r²SCAN, and count where it finds them clearly lower. A still lower one isn't ruled out.", "These further numbers aren't settled. States at a charge of +1, 0 and −1 aren't counted, since the whole cell rearranged. If they are counted, then by r²SCAN's own states, at +1, 0, −1, −2 and −3, the metastable (0/−1) lies 1.55 eV above the valence-band top, (+1/−1) lies 2.02 eV above the valence-band top, (−1/−3) lies 2.65 eV below the conduction-band bottom and the uncounted state at a charge of 0 misses being stable by 0.47 eV. The formation energy in mid-gap is then 1.54 eV, under the conditions of growth that favour the defect most."]}, "run_times": {"this_property": ["Our DFT code, r²SCAN single point, 2 runs (24 atoms): 10 s (24 k-points) and 20 s (96 k-points) on 4 vCPUs (AMD EPYC).", "Our DFT code, HSE06 single point with band energies (24 atoms, 18 k-points, bands at 4 k-points): 93 s on 16 vCPUs (AMD EPYC).", "Our DFT code, r²SCAN single point with band energies (24 atoms, 60 k-points, bands at 4 k-points): 15 s on 4 vCPUs (AMD EPYC).", "Our DFT code, r²SCAN DFPT Γ-point phonons, permittivity and Born charges with their ground state (24 atoms, 24 k-points, further k-points of its own for the field's response): 49 s on 16 vCPUs (AMD EPYC).", "pydefect, finite-size charge corrections, 38 runs: 2 to 4 s each on 4 vCPUs (AMD EPYC), summing to 1.8 min.", "Its runs, timed or not, include those on the perfect crystal, and any on an element, but not those behind its hull of competing phases."]}}